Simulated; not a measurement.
{"material": "amorphous SiO₂/largely crystalline HfO₂ with an oxide layer of 75% Ac and 25% Lu", "family": "dipole layers between amorphous silica and largely crystalline hafnia", "design": {"dopant": "Ac", "codopant": "Lu", "share": 25}, "added_cations_1e14_per_cm2": {"Ac": 5.44, "Lu": 1.81}, "method": "Learned potentials made this structure. NEP89 quenched the two films, and PET-MAD relaxed them, and then, with every mass set to 25 u, melted the middle of the stack at 5000 K, held it at 3200 K for 4.5 ps, cooled it to 1400 K in 9 ps and then to 100 K, and relaxed it. r²SCAN at 500 eV (PAW, Γ point, dipole correction) then relaxed it for up to 12 steps, towards 0.12 eV/Å. Atoms tagged 0 stayed where the potentials put them, and those tagged 2 moved as one body. The undoped stacks' and crystalline oxides' values were calculated beforehand in the DFT code, with the same PAW files. A threshold shift is the vacuum step of a blank, which is the same stack with a layer of HfO₂, less this stack's.", "check_against_measurements": "This method missed its check: for six elements, differences between mean shifts were 0.32 V off, where 0.25 was allowed and predicting no change gives 0.44. That supports a large change's direction, and not its size. The other quantities are unchecked. No measured shift was compared for Ac. No measured shift was compared for Lu.", "limits": "There is no silicon channel, gate metal or fixed charge, and the layer was put at the interface by hand. The potentials have no explicit long-range electrostatics. PET-MAD's energies favour large dipoles more than r²SCAN's do, so it probably exaggerates differences between layers. The slab's free faces can set its gap. The melt's height is fixed by an assumed volume for each oxide, which the added thickness mostly repeats.", "note": "This is one small glass. Its step scatters from glass to glass by 0.6 to 1.2 V, depending on the layer, so only the mean of many is a prediction. A state's shares are as the DFT code divides it among the atoms, and another division would give other shares.", "zero_of_the_shifts": "The blank only adds HfO₂ to HfO₂, which should shift nothing, yet its vacuum step lies 0.26 ± 0.05 V from that of the stack with no layer, for an unknown cause. So the zero of these shifts is unsure by about that much, and those from the blank were mostly more negative than the measured ones.", "threshold_shift_of_all_cells_V": {"mean": -0.499, "standard_error": 0.071, "cells": 128, "mean_from_the_stack_with_no_layer": -0.234}, "r2SCAN": {"vacuum_step_hafnia_less_silica_eV": -0.364, "slab_gap_eV": 4.019, "highest_filled_state_shares": {"O": 0.93, "Si": 0.0, "Hf": 0.03, "Lu": 0.02, "Ac": 0.01}, "lowest_empty_state_shares": {"O": 0.45, "Si": 0.0, "Hf": 0.53, "Lu": 0.0, "Ac": 0.02}, "threshold_shift_V": -1.332, "largest_force_left_eV_per_angstrom": 0.657, "dopants": {"Ac": {"effective_coordination_number": 5.97, "oxygen_bond_angstrom": 2.552, "share_of_its_oxygens_on_Si": 0.41, "share_of_its_oxygens_on_Hf": 0.69}, "Lu": {"effective_coordination_number": 4.83, "oxygen_bond_angstrom": 2.174, "share_of_its_oxygens_on_Si": 0.4, "share_of_its_oxygens_on_Hf": 0.7}}, "Si_O_Si_bridges": 44, "oxygens_on_one_Si": 9, "O_O_bonds": 0}, "structure_from_the_learned_potentials": {"cell_angstrom": [10.5, 10.5, 30.0], "elements": "O O O O O Si Si O O O O O O O Si O O Si O O O Si Si Si Si O O Si O O O Si O Si O O O O O O O Si O O O Si O Si O O Si Si O O Si O Si O O Si Si O O O Si O Si O O Si O Si O O O O Hf Hf O Hf Hf O O O O O O O O Hf O O Hf Hf O Hf O Hf Hf O O O Hf O Hf Hf O Hf O Hf O O O O Hf O Hf Hf O Hf O Hf O Hf O O O O O O O O O O O O O O O Hf Hf Hf O O O O O Lu Ac O Ac O O Lu O Ac O O Ac Ac Ac O O O", "tags": "00010000110000011110000101110100111110010010011010111110110100111001111021121221221111122221212221111121122211212212122211121112221211222121211211111111111111111111", "positions_angstrom": [[8.595, 2.858, 5.369], [7.49, 2.323, 7.679], [4.572, 2.184, 7.964], [2.584, 6.302, 12.075], [8.938, 7.068, 8.621], [7.246, 3.088, 6.27], [4.482, 1.883, 6.374], [7.182, 4.684, 6.553], [7.708, 0.88, 11.941], [3.227, 0.623, 9.783], [0.291, 10.341, 8.034], [3.583, 8.041, 5.917], [9.866, 8.601, 6.328], [5.073, 6.066, 6.481], [10.054, 2.414, 5.971], [8.718, 4.027, 12.44], [0.662, 4.615, 12.298], [4.398, 1.704, 9.517], [3.941, 2.825, 10.584], [5.875, 2.416, 5.69], [7.478, 7.368, 6.519], [3.532, 6.531, 6.521], [8.811, 2.454, 8.601], [5.536, 8.294, 11.326], [6.568, 6.095, 7.056], [9.0, 3.707, 9.619], [0.248, 9.63, 12.806], [4.072, 2.885, 12.209], [2.935, 6.519, 8.042], [3.605, 5.221, 10.006], [10.207, 0.818, 5.633], [3.209, 9.513, 6.505], [4.492, 4.474, 12.464], [10.059, 4.102, 13.414], [1.899, 9.035, 10.588], [2.839, 2.452, 13.068], [8.994, 1.139, 9.507], [2.65, 5.409, 5.708], [6.499, 6.269, 8.677], [5.788, 1.088, 10.108], [4.184, 0.282, 6.129], [2.167, 3.931, 6.249], [1.07, 5.642, 9.895], [8.343, 9.506, 8.146], [10.048, 2.59, 7.581], [7.638, 6.871, 9.67], [5.41, 2.029, 12.622], [9.527, 10.202, 9.043], [5.183, 6.736, 11.74], [0.786, 3.398, 5.545], [3.969, 5.677, 11.508], [0.519, 8.866, 11.4], [9.825, 9.356, 10.398], [4.46, 8.766, 10.238], [1.106, 5.925, 11.496], [2.064, 4.099, 7.883], [3.157, 9.529, 9.683], [0.26, 7.284, 11.795], [1.741, 9.798, 5.909], [8.18, 4.161, 10.92], [8.673, 8.107, 7.352], [3.147, 9.31, 8.107], [7.968, 5.769, 10.813], [5.444, 9.206, 12.665], [4.546, 9.263, 14.151], [3.262, 2.797, 5.844], [2.335, 5.307, 8.954], [7.011, 8.124, 10.568], [4.332, 0.258, 14.818], [6.508, 1.742, 11.428], [7.473, 6.562, 16.11], [0.245, 10.005, 6.444], [3.952, 2.684, 24.564], [10.199, 2.637, 20.827], [3.049, 8.709, 13.912], [1.51, 2.683, 24.625], [9.334, 0.91, 20.494], [2.66, 4.433, 24.199], [9.16, 7.932, 22.61], [9.289, 8.072, 20.475], [0.071, 6.182, 23.1], [9.2, 9.688, 24.56], [2.474, 5.807, 20.49], [5.382, 4.808, 15.605], [5.197, 6.388, 20.884], [8.039, 0.134, 14.898], [7.851, 7.994, 13.773], [9.2, 2.687, 24.563], [6.758, 2.685, 24.618], [2.659, 0.932, 24.198], [6.44, 0.935, 22.799], [9.566, 8.602, 15.963], [7.906, 4.434, 24.192], [3.325, 4.147, 19.659], [1.51, 9.681, 24.623], [0.073, 2.684, 23.094], [9.162, 0.941, 22.607], [0.06, 9.732, 17.426], [7.054, 0.664, 18.507], [10.064, 3.108, 17.141], [7.694, 4.78, 18.056], [1.505, 0.35, 18.337], [2.659, 7.931, 24.2], [7.75, 6.821, 20.041], [1.412, 2.333, 17.88], [5.321, 6.185, 23.09], [6.435, 4.435, 22.801], [7.906, 7.934, 24.192], [0.068, 0.772, 16.032], [8.949, 1.958, 15.705], [3.912, 0.935, 22.613], [7.747, 9.551, 20.234], [6.759, 6.185, 24.616], [3.952, 9.687, 24.57], [5.98, 5.53, 17.35], [3.911, 7.939, 22.613], [3.592, 7.463, 20.656], [7.909, 0.935, 24.19], [1.188, 0.934, 22.809], [0.075, 9.682, 23.094], [6.944, 9.205, 17.732], [1.076, 6.426, 18.907], [5.198, 7.181, 18.138], [5.322, 2.684, 23.091], [4.842, 4.192, 18.379], [10.397, 9.727, 21.023], [7.558, 1.891, 20.081], [1.186, 4.435, 22.813], [1.512, 6.182, 24.631], [3.955, 6.185, 24.567], [2.454, 7.878, 19.002], [6.76, 9.685, 24.618], [2.675, 2.374, 19.526], [0.488, 6.213, 16.965], [9.157, 4.44, 22.608], [3.908, 4.438, 22.61], [9.2, 6.184, 24.572], [4.772, 9.096, 20.196], [1.188, 7.929, 22.811], [6.39, 8.13, 19.479], [5.321, 9.685, 23.095], [7.535, 8.603, 15.726], [8.026, 3.703, 15.148], [6.437, 7.936, 22.801], [10.328, 6.248, 20.632], [9.243, 0.457, 18.506], [1.798, 4.478, 18.426], [9.234, 5.024, 16.531], [0.924, 7.459, 14.882], [2.656, 2.156, 16.391], [8.325, 4.311, 20.278], [6.839, 3.287, 10.934], [9.911, 5.392, 14.398], [8.518, 9.854, 13.031], [5.484, 8.473, 15.22], [6.923, 5.603, 13.911], [10.333, 2.658, 14.068], [1.714, 9.081, 16.357], [3.625, 9.6, 17.708], [5.086, 2.36, 16.053], [1.821, 0.792, 14.372], [7.36, 1.804, 16.953], [5.142, 0.934, 18.034], [10.237, 8.11, 18.727]]}, "structure_after_r2SCAN": {"cell_angstrom": [10.5, 10.5, 30.0], "elements": "O O O O O Si Si O O O O O O O Si O O Si O O O Si Si Si Si O O Si O O O Si O Si O O O O O O O Si O O O Si O Si O O Si Si O O Si O Si O O Si Si O O O Si O Si O O Si O Si O O O O Hf Hf O Hf Hf O O O O O O O O Hf O O Hf Hf O Hf O Hf Hf O O O Hf O Hf Hf O Hf O Hf O O O O Hf O Hf Hf O Hf O Hf O Hf O O O O O O O O O O O O O O O Hf Hf Hf O O O O O Lu Ac O Ac O O Lu O Ac O O Ac Ac Ac O O O", "tags": "00010000110000011110000101110100111110010010011010111110110100111001111021121221221111122221212221111121122211212212122211121112221211222121211211111111111111111111", "positions_angstrom": [[8.595, 2.858, 5.369], [7.49, 2.323, 7.679], [4.572, 2.184, 7.964], [2.474, 6.027, 12.162], [8.938, 7.068, 8.621], [7.246, 3.088, 6.27], [4.482, 1.883, 6.374], [7.182, 4.684, 6.553], [7.804, 0.906, 11.809], [3.186, 0.626, 9.79], [0.291, 10.341, 8.034], [3.583, 8.041, 5.917], [9.866, 8.601, 6.328], [5.073, 6.066, 6.481], [10.054, 2.414, 5.971], [8.556, 3.922, 12.388], [0.407, 4.381, 12.04], [4.376, 1.704, 9.539], [3.922, 2.794, 10.654], [5.875, 2.416, 5.69], [7.478, 7.368, 6.519], [3.532, 6.531, 6.521], [8.811, 2.454, 8.601], [5.575, 8.346, 11.244], [6.568, 6.095, 7.056], [9.034, 3.741, 9.555], [0.407, 9.556, 12.703], [4.221, 2.937, 12.262], [2.935, 6.519, 8.042], [3.597, 5.223, 10.002], [10.207, 0.818, 5.633], [3.209, 9.513, 6.505], [4.663, 4.528, 12.387], [9.904, 3.949, 13.423], [1.929, 8.905, 10.49], [3.15, 2.592, 13.348], [9.015, 1.14, 9.493], [2.65, 5.409, 5.708], [6.499, 6.269, 8.677], [5.756, 1.04, 10.082], [4.184, 0.282, 6.129], [2.167, 3.931, 6.249], [1.055, 5.652, 9.827], [8.343, 9.506, 8.146], [10.048, 2.59, 7.581], [7.649, 6.854, 9.659], [5.57, 2.07, 12.572], [9.527, 10.202, 9.043], [5.073, 6.841, 11.688], [0.786, 3.398, 5.545], [3.94, 5.687, 11.505], [0.566, 8.748, 11.325], [9.85, 9.323, 10.371], [4.506, 8.833, 10.167], [0.99, 5.738, 11.458], [2.064, 4.099, 7.883], [3.165, 9.53, 9.67], [0.262, 7.186, 11.713], [1.741, 9.798, 5.909], [8.163, 4.124, 10.847], [8.673, 8.107, 7.352], [3.147, 9.31, 8.107], [7.938, 5.74, 10.792], [5.633, 9.316, 12.523], [4.773, 9.166, 14.004], [3.262, 2.797, 5.844], [2.335, 5.307, 8.954], [7.028, 8.123, 10.491], [4.591, 0.078, 14.79], [6.57, 1.728, 11.328], [7.669, 6.503, 15.986], [0.245, 10.005, 6.444], [4.429, 2.034, 23.984], [10.73, 2.109, 20.118], [3.289, 8.68, 13.586], [1.987, 2.033, 24.045], [9.886, 0.31, 19.82], [3.136, 3.782, 23.619], [9.636, 7.282, 22.03], [9.692, 7.534, 19.966], [0.548, 5.532, 22.52], [9.677, 9.038, 23.98], [2.895, 5.549, 20.178], [5.599, 4.744, 15.457], [5.552, 5.483, 20.409], [8.251, -0.037, 14.753], [8.0, 7.961, 13.484], [9.676, 2.037, 23.983], [7.235, 2.035, 24.037], [3.135, 0.282, 23.618], [6.916, 0.285, 22.219], [9.777, 8.258, 15.644], [8.382, 3.784, 23.612], [3.811, 3.818, 19.646], [1.987, 9.031, 24.043], [0.55, 2.034, 22.514], [9.639, 0.291, 22.027], [0.212, 9.43, 16.978], [7.237, 0.678, 18.088], [10.238, 2.992, 17.098], [7.93, 4.487, 17.652], [1.184, 0.118, 18.502], [3.136, 7.281, 23.62], [8.046, 6.564, 19.336], [1.531, 2.195, 18.128], [5.798, 5.535, 22.51], [6.912, 3.785, 22.22], [8.383, 7.284, 23.612], [0.233, 0.525, 15.687], [9.255, 1.87, 15.62], [4.388, 0.285, 22.033], [8.36, 9.199, 19.844], [7.236, 5.535, 24.036], [4.429, 9.037, 23.99], [6.243, 5.36, 17.216], [4.387, 7.288, 22.033], [4.282, 6.975, 19.998], [8.385, 0.285, 23.61], [1.664, 0.284, 22.229], [0.551, 9.032, 22.514], [7.018, 9.205, 17.326], [1.565, 6.1, 18.54], [5.394, 6.979, 18.157], [5.798, 2.034, 22.511], [5.068, 3.954, 18.102], [10.885, 9.124, 20.485], [8.01, 1.52, 19.733], [1.662, 3.785, 22.233], [1.989, 5.532, 24.051], [4.432, 5.535, 23.987], [2.85, 7.641, 18.719], [7.237, 9.035, 24.038], [3.058, 2.031, 19.486], [1.063, 5.867, 16.608], [9.634, 3.79, 22.028], [4.385, 3.788, 22.03], [9.677, 5.534, 23.992], [5.469, 8.753, 20.25], [1.664, 7.279, 22.231], [6.898, 8.118, 19.016], [5.798, 9.035, 22.514], [7.738, 8.534, 15.434], [8.57, 3.696, 14.852], [6.914, 7.286, 22.221], [10.688, 5.705, 20.09], [9.247, 0.145, 17.826], [2.2, 4.12, 18.298], [9.528, 5.083, 16.294], [1.398, 7.24, 14.596], [2.753, 1.576, 16.649], [8.755, 3.831, 19.755], [6.838, 3.232, 10.677], [10.15, 5.425, 14.171], [8.66, 9.839, 12.827], [5.706, 8.148, 14.857], [6.984, 5.692, 13.742], [10.462, 2.476, 13.88], [1.997, 9.07, 16.12], [3.54, 9.922, 17.893], [5.044, 2.346, 15.892], [2.06, 0.619, 14.236], [7.428, 1.828, 16.545], [5.317, 0.946, 17.937], [10.622, 7.7, 18.237]]}, "run_times": ["melt and quench of 2 cells with the learned potential PET-MAD, 64 runs (164 atoms): 3,224 to 7,169 s each on 4 vCPUs (AMD EPYC, Intel Xeon).", "r²SCAN relaxation, 128 runs (164 atoms): 343 to 2,541 s each on 16 vCPUs (AMD EPYC, Intel Xeon).", "HSE06 single point, 4 runs (164 atoms): 760 to 2,092 s each on 16 vCPUs (AMD EPYC, Intel Xeon)."]}